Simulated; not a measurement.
{"reaction": "Mo(NMe2)4 + SiH4 → MoH(NMe2)3 + SiH3(NMe2)", "what": "Exchange of NMe2 in tetrakis(dimethylamido)molybdenum with SiH4, giving the hydride and SiH3–NMe2, in the gas", "ligands": {"NMe2": "dimethylamido"}, "about": "Each species is calculated as one uncharged molecule in vacuum, in its lowest form found, whatever its form in a real solid, liquid or vapour. Molecules are chosen to fill series, and some have never been made.", "series": ["Exchange of X in MoX4 with SiH4, giving the hydride and SiH3–X, in the gas", "Exchange of NMe2 in Mo(NMe2)4 with a co-reactant, in the gas"], "method": {"program": "The DFT code, in Gaussian basis sets, with all electrons and scalar relativity (X2C).", "structures": "Shapes, conformers and spins were searched with the learned potential OrbMol-v2. The lowest few of each spin were then relaxed in PBE0-D3(BJ), which also gave the harmonic vibrations. That used x2c-TZVPPall on C and H, and the energies' basis on other atoms.", "energies": "Single points on those structures, each with a search for lower electronic states, in x2c-TZVPPall (quadruple zeta from K on) with added diffuse functions, and with no counterpoise correction. Open shells are unrestricted, and so is a singlet where that lowers it. Each species has the spin that is lowest in ωB97M-V, which is the main method. ωB97M(2) is a double hybrid. Its second-order term can fail badly for a partly filled d shell, above all in the first row.", "CCSD(T)": "On restricted Hartree–Fock orbitals, in x2c-TZVPPall, plus MP2's change on going to x2c-QZVPPall with added diffuse functions. Hf to Hg instead have cc-pwCVTZ-PP and cc-pwCVQZ-PP, with core potentials. The valence is correlated, with any shells just under it, and the rest is frozen. It isn't extrapolated to a complete basis.", "thermal_terms": "An ideal gas at 1 bar, of rigid rotors with PBE0-D3(BJ)'s unscaled harmonic vibrations. The entropy of modes under about 100 cm⁻¹ is damped by Grimme's formula. Only one conformer counts, so entropies and free energies of floppy molecules are rough. All the methods share these terms, and the spin–orbit shift.", "charges_and_bond_orders": "Intrinsic charges and spin populations come from the DFT code's own form of intrinsic atomic orbitals, and bond orders are Wiberg–Mayer indices in similar orbitals.", "spin_orbit_coupling": "Its shift is that of self-consistent two-component PBE0, in a triple-zeta basis with spin–orbit core potentials on heavy atoms. A light degenerate radical has its first-order lowering instead, and a free F, Cl or Br atom has its hydride's shift plus that lowering (an atom's from the DFT code's built-in PBE atom)."}, "check_against_measurements": "This reaction counts as unchecked, as the check had too few cases like it. On 30 measured exchange enthalpies (nearly all the mean, per ligand, of replacing all of a centre's halides, methyls or hydrides with HF or water), ωB97M-V is off by a mean of 5 kJ/mol (11%), and passes the marks that were set beforehand.", "check_of_the_search": "Of 139 random reactions that were searched again, with 2.5 times the effort and other random starts, 0 of 263 species and 2 of 32 saddles came out over 4 kJ/mol lower. The largest fall in a barrier was 41 kJ/mol (13%). The reaction enthalpies moved by a mean of 0.1 kJ/mol (0.04%). That leaves out 1 whose repeat hadn't ended.", "doubts": ["Some of these results are doubtful; see the notes after them."], "products_less_reactants": {"enthalpy_at_298_K_kJ_per_mol": {"ωB97M-V": 39.4, "PBE0-D3(BJ)": 36.0, "r²SCAN-D4": 34.2, "ωB97M(2)": 61.6, "CCSD(T)": 50.1}, "agreement": "The 5 values agree on its sign. They span 27 kJ/mol, or 70% of ωB97M-V's.", "its_parts_kJ_per_mol": {"ωB97M-V electronic energy": 41.5, "spin–orbit shift": 0.1, "PBE0-D3(BJ) zero-point energy": -2.2, "heating to 298 K": 0.0}, "PBE0-D3(BJ)_entropy_at_298_K_J_per_mol_K": 78, "ωB97M-V_Gibbs_energy_at_1_bar_kJ_per_mol": {"298 K": 16, "500 K": 0, "700 K": -16}, "D3(BJ)_dispersion's_part_of_PBE0's_value_kJ_per_mol": 16.1}, "barrier": {"path": "One step, in the reactant's spin, in which one molecule of silane passes a hydrogen to the centre and takes the ligand, through a four-membered ring. No other mechanism was searched, and one may be faster. Oxidative addition followed by reductive elimination, a common path on a centre with d electrons to spare, wasn't searched. No saddle in the product's spin was searched, nor the crossing to it, so the real rate may be higher or lower by powers of ten.", "no_result": "In 32 tries the learned potential OrbMol-v2 found no saddle point that joins these reactants and products. That doesn't show that there is none."}, "species": [{"species": "Mo(NMe2)4", "name": "tetrakis(dimethylamido)molybdenum", "formula": "C8H24MoN4", "spin": "singlet", "spins_tried": ["singlet", "triplet"], "starts_relaxed": {"by the learned potential": 66, "by DFT, until clearly higher": 3}, "in_PBE0-D3(BJ)": {"bonds_to_the_centre": [{"ligand": "NMe2", "count": 4, "distances_Å": {"Mo–N": 1.934}, "bond_order": 0.99, "relaxed_force_constant_N_per_m": 339, "ligand's_intrinsic_charge_e": -0.28}], "angles_degrees": {"N–Mo–N": [109, 110]}, "centre's_charge_e": {"intrinsic": 1.11, "Bader": 1.9}, "dipole_moment_D": 0.0, "highest_filled_level_eV": -3.98, "orbital_gap_eV": 3.64, "zero_point_energy_kJ_per_mol": 857.1, "entropy_at_298_K_J_per_mol_K": 585, "strongest_harmonic_infrared_bands_[cm⁻¹,km/mol]": [[973, 242], [984, 165], [2972, 979], [3010, 352], [3109, 153]], "atoms_Å": "Mo 0.000 0.000 0.000; C -0.675 2.126 1.977; N 0.197 1.696 0.908; C 1.407 2.483 0.855; H -1.002 3.164 1.826; H -0.179 2.082 2.957; H -1.565 1.496 2.016; H 2.061 2.119 0.060; H 1.965 2.449 1.802; H 1.183 3.540 0.649; C 0.157 -1.987 2.215; N 0.817 -1.376 1.085; C 2.239 -1.632 1.092; H -0.909 -1.752 2.205; H 0.575 -1.644 3.173; H 0.261 -3.081 2.190; H 2.447 -2.708 1.011; H 2.717 -1.133 0.247; H 2.718 -1.278 2.016; C 0.807 1.239 -2.587; N 0.858 0.075 -1.731; C 1.284 -1.101 -2.453; H 0.139 1.090 -3.448; H 0.452 2.106 -2.027; H 1.802 1.479 -2.986; H 0.631 -1.320 -3.311; H 1.284 -1.971 -1.794; H 2.303 -0.977 -2.846; C -2.850 0.606 -0.617; N -1.874 -0.397 -0.261; C -2.374 -1.734 -0.484; H -2.437 1.605 -0.468; H -3.752 0.518 0.005; H -3.170 0.519 -1.665; H -1.608 -2.472 -0.237; H -2.679 -1.893 -1.529; H -3.252 -1.938 0.144"}}, {"species": "SiH4", "name": "silane", "formula": "H4Si", "smiles": "[SiH4]", "spin": "singlet"}, {"species": "MoH(NMe2)3", "name": "tris(dimethylamido)hydridomolybdenum", "formula": "C6H19MoN3", "spin": "triplet", "⟨S²⟩_in_ωB97M-V": 2.012, "spins_tried": ["singlet", "triplet"], "electronic_energies_of_other_low_spins_over_this_one_kJ_per_mol": {"singlet": {"ωB97M-V": 0.7, "PBE0-D3(BJ)": 10.6, "r²SCAN-D4": 13.9, "ωB97M(2)": -12.6}}, "starts_relaxed": {"by the learned potential": 74, "by DFT, until clearly higher": 4}, "in_PBE0-D3(BJ)": {"bonds_to_the_centre": [{"ligand": "H", "count": 1, "distances_Å": {"Mo–H": 1.689}, "bond_order": 0.9, "relaxed_force_constant_N_per_m": 209, "ligand's_intrinsic_charge_e": -0.19}, {"ligand": "NMe2", "count": 3, "distances_Å": {"Mo–N": 1.95}, "bond_order": 0.89, "relaxed_force_constant_N_per_m": 327, "ligand's_intrinsic_charge_e": -0.32}], "angles_degrees": {"H–Mo–N": [99], "N–Mo–N": [118]}, "centre's_charge_e": {"intrinsic": 1.15, "Bader": 1.83}, "centre's_intrinsic_spin_population": 2.06, "dipole_moment_D": 1.93, "highest_filled_level_eV": -5.58, "orbital_gap_eV": 4.51, "zero_point_energy_kJ_per_mol": 655.0, "entropy_at_298_K_J_per_mol_K": 542, "strongest_harmonic_infrared_bands_[cm⁻¹,km/mol]": [[565, 193], [978, 432], [1892, 178], [2970, 705], [3010, 246]], "atoms_Å": "Mo 0.000 0.000 0.000; H -0.149 -0.811 1.474; C 2.768 0.444 1.245; N 1.773 0.770 0.257; C 2.200 1.803 -0.652; H 3.698 0.091 0.776; H 3.024 1.320 1.859; H 2.402 -0.339 1.908; H 1.411 2.038 -1.376; H 2.439 2.737 -0.124; H 3.090 1.505 -1.224; C 0.206 -1.345 -2.583; N -0.158 -1.528 -1.201; C -0.616 -2.862 -0.914; H 0.568 -0.326 -2.761; H 1.013 -2.028 -2.885; H -0.644 -1.513 -3.260; H 0.159 -3.609 -1.138; H -0.878 -2.954 0.140; H -1.502 -3.121 -1.512; C -1.978 1.885 -1.025; N -1.535 1.192 0.157; C -2.320 1.510 1.322; H -1.904 2.976 -0.915; H -1.371 1.604 -1.895; H -3.021 1.644 -1.273; H -1.949 0.964 2.189; H -3.377 1.244 1.177; H -2.280 2.584 1.550"}}, {"species": "SiH3(NMe2)", "name": "(dimethylamino)silane", "formula": "C2H9NSi", "spin": "singlet", "starts_relaxed": {"by the learned potential": 16, "by DFT, until clearly higher": 1}, "in_PBE0-D3(BJ)": {"bonds_to_the_centre": [{"ligand": "H", "count": 2, "distances_Å": {"Si–H": 1.485}, "bond_order": 0.95, "relaxed_force_constant_N_per_m": 281, "ligand's_intrinsic_charge_e": -0.14}, {"ligand": "H", "count": 1, "distances_Å": {"Si–H": 1.497}, "bond_order": 0.89, "relaxed_force_constant_N_per_m": 265, "ligand's_intrinsic_charge_e": -0.17}, {"ligand": "NMe2", "count": 1, "distances_Å": {"Si–N": 1.717}, "bond_order": 0.89, "relaxed_force_constant_N_per_m": 412, "ligand's_intrinsic_charge_e": -0.34}], "angles_degrees": {"H–Si–H": [107, 111], "H–Si–N": [108, 115]}, "centre's_charge_e": {"intrinsic": 0.79, "Bader": 2.82}, "dipole_moment_D": 0.99, "highest_filled_level_eV": -6.41, "orbital_gap_eV": 6.18, "zero_point_energy_kJ_per_mol": 281.1, "entropy_at_298_K_J_per_mol_K": 327, "strongest_harmonic_infrared_bands_[cm⁻¹,km/mol]": [[968, 325], [2151, 180], [2220, 212], [2979, 172], [3036, 86]], "atoms_Å": "Si 0.000 0.000 0.000; H 1.005 0.355 1.035; H -0.252 1.139 -0.920; H 0.577 -1.113 -0.817; C -2.717 -0.408 0.069; N -1.474 -0.368 0.800; C -1.480 -1.180 1.992; H -3.546 -0.082 0.707; H -2.961 -1.416 -0.300; H -2.676 0.263 -0.791; H -0.539 -1.070 2.533; H -1.625 -2.249 1.778; H -2.289 -0.866 2.663"}}], "notes_on_the_results": {"doubts": ["The methods disagree on the spin of MoH(NMe2)3: the singlet is lower in ωB97M(2). Every value is for the triplet."]}, "run_times": ["search over shapes, conformers and spins, with the learned potential OrbMol-v2, 4 runs (5 to 37 atoms): 10 to 682 s each on 4 vCPUs (AMD EPYC).", "PBE0-D3(BJ) relaxations and vibrations, in the DFT code, 2 runs (29 to 37 atoms): 632 to 1,041 s each on 16 vCPUs (AMD EPYC).", "single points in four functionals, with PBE0's charges and bond orders, in the DFT code, 3 runs (29 to 37 atoms): 94 to 852 s each on 16 vCPUs (AMD EPYC).", "PBE0-D3(BJ) relaxations and vibrations, in the DFT code, 2 runs (5 to 13 atoms): 10 to 25 s each on 4 vCPUs (AMD EPYC).", "single points in four functionals, with PBE0's charges and bond orders, in the DFT code, 2 runs (5 to 13 atoms): 12 to 33 s each on 4 vCPUs (AMD EPYC).", "PBE0 single points without and with spin–orbit coupling, in the DFT code (37 atoms): 47 s on 16 vCPUs (AMD EPYC).", "CCSD(T) in a triple-zeta basis, and MP2 in a quadruple-zeta one, in the DFT code (37 atoms): 135 s on one H100.", "PBE0 single points without and with spin–orbit coupling, in the DFT code, 2 runs (5 to 13 atoms): 2 to 5 s each on 4 vCPUs (AMD EPYC).", "CCSD(T) in a triple-zeta basis, and MP2 in a quadruple-zeta one, in the DFT code (5 atoms): 5 s on 4 vCPUs (AMD EPYC).", "PBE0 single points without and with spin–orbit coupling, in the DFT code (29 atoms): 168 s on 8 vCPUs (AMD EPYC).", "CCSD(T) in a triple-zeta basis, and MP2 in a quadruple-zeta one, in the DFT code (29 atoms): 138 s on one H200.", "CCSD(T) in a triple-zeta basis, and MP2 in a quadruple-zeta one, in the DFT code (13 atoms): 14 s on 16 vCPUs (AMD EPYC).", "search for the saddle point, with the learned potential OrbMol-v2 (42 atoms): 2,105 s on 4 vCPUs (AMD EPYC)."]}